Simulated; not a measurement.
{"formula": "ZnS2", "space_group": "Pa-3", "property": "the band gap in LAK, TASK, mTASK or HLE17, semilocal stand-ins for a hybrid", "method": {"name": "a meta-GGA made for gaps, starting from the crystal as relaxed in r²SCAN", "program": "VASP 6.6.1", "settings": {"functional": "TASK"}, "run_in": "TASK", "in_general": "Each meta-GGA is self-consistent on the ground state's structure and magnetic order, without spin–orbit coupling. Against measured gaps, our mean signed errors for s–p semiconductors and for insulators over 4.5 eV were: TASK +0.1 and −0.5 eV, mTASK +0.4 and +0.5, LAK −0.2 and −2.4, HLE17 −0.3 and −1.7, and r²SCAN −0.6 and −2.5. All were low for oxides with empty d shells, and TASK averaged −0.7 in oxides and fluorides. VASP gives the levels, and our own scripts find the band edges. Any check in GPAW calls Libxc through a wrapper of our own for LAK and HLE17, and makes some of its PAW files afresh."}, "structure": {"cell": {"a": 5.949}, "sites": [["Zn", "4a", 0, 0, 0], ["S", "8c", 0.3994, 0.3994, 0.3994]], "relaxed_in": "r²SCAN", "starting_structure": "a calculated one from the Materials Project"}, "values": {"band_gap_in_TASK_in_eV": 2.27, "excess_of_the_least_direct_gap_over_the_band_gap_in_TASK_in_eV": 0}, "notes_on_the_results": {"notes": ["Band gap in TASK, by VASP, on the structure that r²SCAN gave: 2.27 eV, direct, at Γ.", "Band gap in r²SCAN itself, by our DFT code in the ground state: 1.81 eV, indirect, from Γ to a point near k = (0.23, 0.23, 0.23). Here k is in the reciprocal axes of the conventional cell."]}, "run_times": {"this_calculation": ["VASP, TASK ground state and band-edge search (12 atoms, 54 k-points): 1.8 min on 16 vCPUs (Intel Xeon)."]}}